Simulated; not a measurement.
{"material": "MoP on H-terminated diamond(110)", "family": "contacts to diamond", "design": {"semiconductor": "diamond", "face": "(110)", "contact": "MoP", "termination": "H"}, "name": "MoP on H-terminated diamond(110)", "semiconductor": "diamond", "semiconductor_face": "(110)", "contact": "MoP", "contact_structure": "relaxed from COD 1539074", "contact_space_group": "P-6m2", "spin": "none, so any magnetic order is left out", "terminating_element": "H", "segregated_element": null, "method": "Periodic cells of alternating semiconductor and contact, each with two interfaces and its own orientation of the contact, which takes the strain. The learned potential PET-MAD chose each cell's endings and arrangement. Our DFT code then relaxed all but the semiconductor's middle in r²SCAN (PAW, 480 eV). A barrier joins r²SCAN's Fermi level to the bulk's HSE06 band edges through the electrostatic potential in that middle, with spin–orbit coupling in the valence edge. It and the interface energy are means of the cell's two interfaces. The interface energy is against the bulk semiconductor and the strained contact, whose strain energy is the learned potential's, at the chemical potentials given, which are in the middle of any range that is left free, and against the pure element for any added atoms. That with no reservoir has each cell at the potentials that favour it least, of those that the two crystals allow. A relaxation has settled once its forces are under 0.12 eV/Å and the next step promises under 0.03 eV, or once they are under 0.35 eV/Å and two steps have gained under 0.03 eV.", "check_against_measurements": {"summary": "This method failed its comparison with measurements on such contacts. Against published hole barriers of 38 contacts on bare or terminated diamond, it was 0.62 eV off (root mean square), and 0.31 eV too high on average. The difference between two contacts or terminations was 0.66 eV off, which ties with the 0.67 eV of predicting none. Compounds and interface energies are unchecked. That comparison came before terminated faces were made to keep their order, and a rerun of most of those cases was no better. The calculated gap is 5.30 eV, against a measured 5.47 (as quoted by Baumann and Nemanich, Journal of Applied Physics 83, 2072, 1998). So these values are this method's, and aren't known to be a real contact's.", "properties": {}}, "notes": ["every interface is clean and at 0 K; the search lets the outer 3 to 4 Å of each crystal mix, which for a reactive metal can take up most or all of the contact, as that may be only 11 Å thick", "the search is short and can miss the lowest arrangement, and the barriers have no image lowering or band bending", "the k-mesh is shifted to leave out the zone's centre, so states at a band's very edge aren't sampled; a negative barrier means that the Fermi level lies in the band, and its size is rough", "VASP supplied the band edges' small steps from the k-mesh to the true extrema, and the spin–orbit shift", "each face has one terminating atom for each of its outer atoms, and the search favoured arrangements that keep that layer on it under the contact"], "caution": "Some of these results are doubtful; see the notes after them.", "electron_barrier_eV": 4.92, "hole_barrier_eV": 0.38, "hse06_band_gap_eV": 5.3, "interface_energy_J_per_m2": 1.01, "interface_energy_with_no_reservoir_J_per_m2": 1.25, "values_are": "means over the cells", "cells_without_a_result": 0, "barrier_standard_error_eV": 0.07, "barrier_standard_error_is": "from the 0.14 eV by which such a contact's cells usually scatter", "chemical_potentials_against_the_elements_eV": {"C": 0.0, "Mo": -0.71, "P": -0.71}, "cells": [{"contact_face": "(10-10)", "contact_strains_percent": [4.9, -0.3], "area_angstrom2": 53.8, "formula": "C144H24Mo20P25", "electron_barrier_eV": 4.98, "hole_barrier_eV": 0.32, "interface_energy_J_per_m2": 0.94, "k_mesh": [4, 4, 1], "largest_force_eV_per_angstrom": 0.229, "relaxation_settled": true, "thickest_mixed_layer_angstrom": 0.0, "contact_atoms": 45, "contact_atoms_over_3.6_angstrom_from_the_semiconductors": 45, "structure_from_the_learned_potential": {"lattice_angstrom": [[0.0, 7.121, 0.0], [-7.553, 0.0, 0.0], [0.543, 3.273, 32.386]], "species": ["P", "P", "P", "P", "P", "Mo", "Mo", "Mo", "Mo", "Mo", "P", "P", "P", "P", "P", "H", "H", "H", "H", "H", "H", "H", "H", "H", "H", "H", "H", "C", "C", "C", "C", "C", "C", "C", "C", "C", "C", "C", "C", "C", "C", "C", "C", "C", "C", "C", "C", "C", "C", "C", "C", "C", "C", "C", "C", "C", "C", "C", "C", "C", "C", "C", "C", "C", "C", "C", "C", "C", "C", "C", "C", "C", "C", "C", "C", "C", "C", "C", "C", "C", "C", "C", "C", "C", "C", "C", "C", "C", "C", "C", "C", "C", "C", "C", "C", "C", "C", "C", "C", "C", "C", "C", "C", "C", "C", "C", "C", "C", "C", "C", "C", "C", "C", "C", "C", "C", "C", "C", "C", "C", "C", "C", "C", "C", "C", "C", "C", "C", "C", "C", "C", "C", "C", "C", "C", "C", "C", "C", "C", "C", "C", "C", "C", "C", "C", "C", "C", "C", "C", "C", "C", "C", "C", "C", "C", "C", "C", "C", "C", "C", "C", "C", "C", "C", "C", "C", "C", "C", "C", "C", "C", "H", "H", "H", "H", "H", "H", "H", "H", "H", "H", "H", "H", "P", "P", "P", "P", "P", "Mo", "Mo", "Mo", "Mo", "Mo", "P", "P", "P", "P", "P", "Mo", "Mo", "Mo", "Mo", "Mo", "P", "P", "P", "P", "P", "Mo", "Mo", "Mo", "Mo", "Mo"], "cartesian_positions_angstrom": [[-7.1, 5.817, -13.529], [-5.577, 2.98, -13.507], [-1.069, 1.529, -13.507], [-4.06, 0.105, -13.495], [-2.578, 4.401, -13.496], [-4.798, 1.56, -11.718], [-6.323, 4.431, -11.714], [-1.837, 2.951, -11.712], [-0.31, 0.082, -11.713], [-3.315, 5.815, -11.676], [-7.097, 2.255, -11.098], [-4.127, 3.7, -10.663], [-2.506, 0.811, -10.66], [-5.621, 6.626, -10.645], [-1.012, 5.01, -10.642], [-2.509, 3.242, -7.817], [-1.246, 4.774, -7.817], [0.004, 6.801, -7.817], [-2.507, 6.806, -7.81], [-6.289, 4.774, -7.816], [-1.26, 1.2, -7.81], [-3.774, 1.208, -7.814], [-5.037, 6.81, -7.817], [-5.027, 3.247, -7.806], [-0.002, 3.253, -7.802], [-3.773, 4.767, -7.812], [-6.292, 1.192, -7.801], [-2.513, 2.65, -6.898], [-1.253, 5.36, -6.894], [-2.514, 6.212, -6.894], [0.004, 6.214, -6.896], [0.002, 2.65, -6.892], [-1.255, 1.796, -6.895], [-6.294, 1.797, -6.892], [-6.288, 5.363, -6.895], [-5.035, 2.649, -6.893], [-3.774, 5.358, -6.894], [-3.775, 1.799, -6.895], [-5.029, 6.218, -6.897], [-6.291, 4.447, -5.668], [-1.257, 0.885, -5.664], [-7.55, 0.003, -5.666], [-2.512, 3.561, -5.668], [-3.775, 0.888, -5.666], [-2.516, 0.002, -5.663], [-1.256, 4.447, -5.668], [-6.291, 0.887, -5.661], [0.003, 3.563, -5.664], [-5.033, 0.003, -5.666], [-3.771, 4.445, -5.666], [-5.032, 3.563, -5.666], [-1.257, 1.779, -4.406], [-6.292, 5.339, -4.407], [-2.516, 2.672, -4.406], [0.003, 6.23, -4.406], [-5.034, 6.232, -4.405], [-3.774, 1.779, -4.404], [-2.515, 6.23, -4.404], [-3.775, 5.339, -4.406], [-6.293, 1.78, -4.404], [-5.034, 2.672, -4.406], [-1.256, 5.338, -4.407], [0.002, 2.672, -4.404], [0.0, 0.0, -3.147], [-1.259, 4.451, -3.147], [0.0, 3.561, -3.147], [-1.259, 0.89, -3.147], [-5.036, 0.0, -3.147], [-6.294, 4.451, -3.147], [-5.036, 3.561, -3.147], [-6.294, 0.89, -3.147], [-2.518, 0.0, -3.147], [-3.777, 4.451, -3.147], [-2.518, 3.561, -3.147], [-3.777, 0.89, -3.147], [-6.294, 1.78, -1.888], [0.0, 6.231, -1.888], [-6.294, 5.341, -1.888], [0.0, 2.67, -1.888], [-3.777, 1.78, -1.888], [-5.036, 6.231, -1.888], [-3.777, 5.341, -1.888], [-5.036, 2.67, -1.888], [-1.259, 1.78, -1.888], [-2.518, 6.231, -1.888], [-1.259, 5.341, -1.888], [-2.518, 2.67, -1.888], [-5.036, 3.561, -0.629], [-6.294, 0.89, -0.629], [-5.036, 0.0, -0.629], [-6.294, 4.451, -0.629], [-2.518, 3.561, -0.629], [-3.777, 0.89, -0.629], [-2.518, 0.0, -0.629], [-3.777, 4.451, -0.629], [0.0, 3.561, -0.629], [-1.259, 0.89, -0.629], [0.0, 0.0, -0.629], [-1.259, 4.451, -0.629], [-3.777, 5.341, 0.629], [-5.036, 2.67, 0.629], [-3.777, 1.78, 0.629], [-5.036, 6.231, 0.629], [-1.259, 5.341, 0.629], [-2.518, 2.67, 0.629], [-1.259, 1.78, 0.629], [-2.518, 6.231, 0.629], [-6.294, 5.341, 0.629], [-7.553, 2.67, 0.629], [-6.294, 1.78, 0.629], [-7.553, 6.231, 0.629], [-2.518, 0.0, 1.888], [-3.777, 4.451, 1.888], [-2.518, 3.561, 1.888], [-3.777, 0.89, 1.888], [0.0, 0.0, 1.888], [-1.259, 4.451, 1.888], [0.0, 3.561, 1.888], [-1.259, 0.89, 1.888], [-5.036, 0.0, 1.888], [-6.294, 4.451, 1.888], [-5.036, 3.561, 1.888], [-6.294, 0.89, 1.888], [-1.259, 1.78, 3.147], [-2.518, 6.231, 3.147], [-1.259, 5.341, 3.147], [-2.518, 2.67, 3.147], [-6.294, 1.78, 3.147], [-7.553, 6.231, 3.147], [-6.294, 5.341, 3.147], [-7.553, 2.67, 3.147], [-3.777, 1.78, 3.147], [-5.036, 6.231, 3.147], [-3.777, 5.341, 3.147], [-5.036, 2.67, 3.147], [-7.555, 3.56, 4.406], [-6.296, 4.452, 4.405], [-6.299, 0.89, 4.404], [-1.262, 4.45, 4.404], [-3.781, 0.892, 4.404], [-5.039, 0.0, 4.404], [-0.004, -0.002, 4.407], [-1.262, 0.891, 4.405], [-3.782, 4.453, 4.406], [-2.522, 0.002, 4.405], [-5.039, 3.559, 4.406], [-2.523, 3.562, 4.402], [-6.3, 5.346, 5.664], [-7.555, 2.663, 5.664], [-1.264, 5.343, 5.663], [-5.041, 6.231, 5.664], [-6.294, 1.781, 5.666], [-3.774, 1.783, 5.664], [-7.559, 6.228, 5.666], [-5.035, 2.664, 5.665], [-3.78, 5.349, 5.665], [-2.52, 6.232, 5.665], [-1.262, 1.782, 5.665], [-2.518, 2.67, 5.66], [-6.297, 4.429, 6.889], [-0.003, 3.576, 6.891], [-1.262, 4.428, 6.888], [-5.034, 0.018, 6.894], [-7.549, 0.021, 6.892], [-2.521, 3.577, 6.89], [-5.038, 3.578, 6.892], [-3.776, 0.871, 6.892], [-2.517, 0.021, 6.895], [-6.29, 0.874, 6.898], [-3.779, 4.431, 6.889], [-1.256, 0.871, 6.895], [-0.003, 2.981, 7.808], [-5.032, 6.546, 7.809], [-2.517, 2.983, 7.805], [-7.544, 6.544, 7.806], [-1.263, 5.024, 7.802], [-6.297, 5.028, 7.804], [-5.041, 2.979, 7.807], [-2.521, 6.553, 7.815], [-3.775, 5.028, 7.804], [-6.287, 1.467, 7.816], [-3.776, 1.463, 7.81], [-1.252, 1.47, 7.809], [-4.059, 6.761, 10.567], [-1.964, 4.069, 10.56], [-6.074, 5.825, 10.643], [-3.965, 3.249, 10.852], [-6.764, 1.951, 11.021], [-2.877, 5.46, 12.403], [-4.421, 1.284, 12.422], [-5.719, 4.096, 12.43], [-1.195, 2.704, 12.479], [-7.199, 7.026, 12.503], [-2.026, 0.524, 13.211], [-0.528, 4.857, 13.272], [-5.06, 6.232, 13.374], [-3.554, 3.37, 13.392], [-6.548, 2.001, 13.424], [-2.773, 1.952, 15.171], [-4.306, 4.815, 15.213], [-7.328, 3.411, 15.199], [-5.803, 0.54, 15.226], [-1.281, 6.245, 15.148], [-3.524, 6.95, 16.1], [-5.047, 2.682, 16.125], [-0.525, 1.247, 16.098], [-6.574, 5.528, 16.115], [-2.034, 4.109, 16.094], [-1.274, 2.676, 17.95], [-2.781, 5.529, 17.96], [-5.801, 4.113, 17.974], [-4.282, 1.26, 17.963], [-7.319, 6.95, 17.968]]}, "structure_relaxed_in_r2scan": {"lattice_angstrom": [[0.0, 7.121, 0.0], [-7.553, 0.0, 0.0], [0.523, 3.273, 32.356]], "species": ["P", "P", "P", "P", "P", "Mo", "Mo", "Mo", "Mo", "Mo", "P", "P", "P", "P", "P", "H", "H", "H", "H", "H", "H", "H", "H", "H", "H", "H", "H", "C", "C", "C", "C", "C", "C", "C", "C", "C", "C", "C", "C", "C", "C", "C", "C", "C", "C", "C", "C", "C", "C", "C", "C", "C", "C", "C", "C", "C", "C", "C", "C", "C", "C", "C", "C", "C", "C", "C", "C", "C", "C", "C", "C", "C", "C", "C", "C", "C", "C", "C", "C", "C", "C", "C", "C", "C", "C", "C", "C", "C", "C", "C", "C", "C", "C", "C", "C", "C", "C", "C", "C", "C", "C", "C", "C", "C", "C", "C", "C", "C", "C", "C", "C", "C", "C", "C", "C", "C", "C", "C", "C", "C", "C", "C", "C", "C", "C", "C", "C", "C", "C", "C", "C", "C", "C", "C", "C", "C", "C", "C", "C", "C", "C", "C", "C", "C", "C", "C", "C", "C", "C", "C", "C", "C", "C", "C", "C", "C", "C", "C", "C", "C", "C", "C", "C", "C", "C", "C", "C", "C", "C", "C", "C", "H", "H", "H", "H", "H", "H", "H", "H", "H", "H", "H", "H", "P", "P", "P", "P", "P", "Mo", "Mo", "Mo", "Mo", "Mo", "P", "P", "P", "P", "P", "Mo", "Mo", "Mo", "Mo", "Mo", "P", "P", "P", "P", "P", "Mo", "Mo", "Mo", "Mo", "Mo"], "cartesian_positions_angstrom": [[-7.1, 5.813, -13.485], [-5.584, 2.966, -13.492], [-1.053, 1.54, -13.487], [-4.064, 0.114, -13.485], [-2.562, 4.389, -13.488], [-4.825, 1.541, -11.684], [-6.337, 4.388, -11.683], [-1.812, 2.964, -11.68], [-0.294, 0.117, -11.68], [-3.314, 5.812, -11.679], [-7.09, 2.257, -10.7], [-4.072, 3.673, -10.695], [-2.554, 0.827, -10.69], [-5.582, 6.53, -10.699], [-1.053, 5.097, -10.696], [-2.514, 3.246, -7.812], [-1.257, 4.77, -7.809], [0.0, 6.805, -7.814], [-2.514, 6.81, -7.818], [-6.29, 4.769, -7.811], [-1.254, 1.207, -7.813], [-3.772, 1.201, -7.813], [-5.033, 6.806, -7.815], [-5.032, 3.241, -7.809], [0.006, 3.243, -7.813], [-3.774, 4.77, -7.815], [-6.292, 1.202, -7.816], [-2.515, 2.652, -6.896], [-1.257, 5.361, -6.893], [-2.515, 6.215, -6.902], [0.002, 6.213, -6.897], [0.004, 2.651, -6.896], [-1.256, 1.799, -6.896], [-6.291, 1.797, -6.901], [-6.292, 5.361, -6.894], [-5.031, 2.65, -6.892], [-3.773, 5.363, -6.899], [-3.772, 1.796, -6.898], [-5.033, 6.214, -6.898], [-6.294, 4.444, -5.666], [-1.258, 0.886, -5.667], [-7.55, 0.005, -5.668], [-2.515, 3.565, -5.665], [-3.777, 0.884, -5.668], [-2.516, 0.004, -5.67], [-1.258, 4.449, -5.664], [-6.291, 0.888, -5.668], [-0.002, 3.562, -5.665], [-5.035, 0.0, -5.667], [-3.773, 4.45, -5.669], [-5.032, 3.565, -5.665], [-1.256, 1.78, -4.407], [-6.293, 5.34, -4.407], [-2.517, 2.67, -4.406], [0.002, 6.232, -4.407], [-5.034, 6.231, -4.405], [-3.776, 1.778, -4.407], [-2.518, 6.234, -4.408], [-3.774, 5.34, -4.406], [-6.292, 1.778, -4.406], [-5.034, 2.671, -4.406], [-1.259, 5.342, -4.405], [0.004, 2.67, -4.404], [0.0, 0.0, -3.147], [-1.259, 4.451, -3.147], [0.0, 3.561, -3.147], [-1.259, 0.89, -3.147], [-5.036, 0.0, -3.147], [-6.294, 4.451, -3.147], [-5.036, 3.561, -3.147], [-6.294, 0.89, -3.147], [-2.518, 0.0, -3.147], [-3.777, 4.451, -3.147], [-2.518, 3.561, -3.147], [-3.777, 0.89, -3.147], [-6.294, 1.78, -1.888], [0.0, 6.231, -1.888], [-6.294, 5.341, -1.888], [0.0, 2.67, -1.888], [-3.777, 1.78, -1.888], [-5.036, 6.231, -1.888], [-3.777, 5.341, -1.888], [-5.036, 2.67, -1.888], [-1.259, 1.78, -1.888], [-2.518, 6.231, -1.888], [-1.259, 5.341, -1.888], [-2.518, 2.67, -1.888], [-5.036, 3.561, -0.629], [-6.294, 0.89, -0.629], [-5.036, 0.0, -0.629], [-6.294, 4.451, -0.629], [-2.518, 3.561, -0.629], [-3.777, 0.89, -0.629], [-2.518, 0.0, -0.629], [-3.777, 4.451, -0.629], [0.0, 3.561, -0.629], [-1.259, 0.89, -0.629], [0.0, 0.0, -0.629], [-1.259, 4.451, -0.629], [-3.777, 5.341, 0.629], [-5.036, 2.67, 0.629], [-3.777, 1.78, 0.629], [-5.036, 6.231, 0.629], [-1.259, 5.341, 0.629], [-2.518, 2.67, 0.629], [-1.259, 1.78, 0.629], [-2.518, 6.231, 0.629], [-6.294, 5.341, 0.629], [-7.553, 2.67, 0.629], [-6.294, 1.78, 0.629], [-7.553, 6.231, 0.629], [-2.518, 0.0, 1.888], [-3.777, 4.451, 1.888], [-2.518, 3.561, 1.888], [-3.777, 0.89, 1.888], [0.0, 0.0, 1.888], [-1.259, 4.451, 1.888], [0.0, 3.561, 1.888], [-1.259, 0.89, 1.888], [-5.036, 0.0, 1.888], [-6.294, 4.451, 1.888], [-5.036, 3.561, 1.888], [-6.294, 0.89, 1.888], [-1.259, 1.78, 3.147], [-2.518, 6.231, 3.147], [-1.259, 5.341, 3.147], [-2.518, 2.67, 3.147], [-6.294, 1.78, 3.147], [-7.553, 6.231, 3.147], [-6.294, 5.341, 3.147], [-7.553, 2.67, 3.147], [-3.777, 1.78, 3.147], [-5.036, 6.231, 3.147], [-3.777, 5.341, 3.147], [-5.036, 2.67, 3.147], [-7.552, 3.561, 4.405], [-6.293, 4.451, 4.406], [-6.293, 0.892, 4.407], [-1.258, 4.45, 4.404], [-3.777, 0.891, 4.405], [-5.035, -0.0, 4.405], [0.001, 0.002, 4.404], [-1.259, 0.89, 4.406], [-3.775, 4.45, 4.404], [-2.518, 0.0, 4.405], [-5.035, 3.56, 4.406], [-2.516, 3.56, 4.405], [-6.295, 5.346, 5.665], [-7.554, 2.671, 5.668], [-1.258, 5.344, 5.663], [-5.034, 6.225, 5.662], [-6.295, 1.789, 5.665], [-3.776, 1.784, 5.664], [-7.554, 6.229, 5.664], [-5.034, 2.668, 5.667], [-3.776, 5.341, 5.665], [-2.518, 6.226, 5.663], [-1.258, 1.786, 5.664], [-2.518, 2.667, 5.665], [-6.295, 4.432, 6.893], [-0.002, 3.58, 6.9], [-1.26, 4.434, 6.893], [-5.038, 0.019, 6.888], [-7.555, 0.019, 6.895], [-2.517, 3.58, 6.892], [-5.036, 3.581, 6.896], [-3.782, 0.876, 6.896], [-2.524, 0.022, 6.889], [-6.297, 0.872, 6.891], [-3.776, 4.432, 6.898], [-1.262, 0.871, 6.893], [-0.001, 2.987, 7.816], [-5.036, 6.545, 7.8], [-2.517, 2.986, 7.806], [-7.554, 6.543, 7.809], [-1.259, 5.027, 7.807], [-6.296, 5.026, 7.808], [-5.035, 2.987, 7.812], [-2.528, 6.55, 7.804], [-3.774, 5.026, 7.814], [-6.296, 1.466, 7.807], [-3.784, 1.467, 7.813], [-1.26, 1.467, 7.807], [-4.013, 6.783, 10.589], [-1.907, 4.096, 10.589], [-6.011, 5.842, 10.69], [-3.854, 3.154, 10.811], [-6.794, 1.999, 11.008], [-2.867, 5.445, 12.446], [-4.44, 1.24, 12.477], [-5.742, 4.068, 12.442], [-1.22, 2.699, 12.493], [-7.191, 7.003, 12.51], [-2.028, 0.498, 13.236], [-0.548, 4.848, 13.293], [-5.074, 6.224, 13.419], [-3.6, 3.364, 13.393], [-6.559, 1.983, 13.421], [-2.795, 1.953, 15.167], [-4.306, 4.804, 15.236], [-7.318, 3.403, 15.201], [-5.815, 0.543, 15.245], [-1.293, 6.242, 15.163], [-3.535, 6.953, 16.108], [-5.062, 2.674, 16.136], [-0.532, 1.256, 16.095], [-6.583, 5.524, 16.119], [-2.04, 4.095, 16.093], [-1.283, 2.677, 17.966], [-2.791, 5.525, 17.966], [-5.818, 4.103, 17.985], [-4.299, 1.252, 17.983], [-7.334, 6.95, 17.973]]}}, {"contact_face": "(10-11)", "contact_strains_percent": [2.9, -4.7], "area_angstrom2": 53.8, "formula": "C192H24Mo28P28", "electron_barrier_eV": 4.86, "hole_barrier_eV": 0.43, "interface_energy_J_per_m2": 1.11, "k_mesh": [4, 4, 1], "largest_force_eV_per_angstrom": 0.151, "relaxation_settled": true, "thickest_mixed_layer_angstrom": 0.0, "contact_atoms": 56, "contact_atoms_over_3.6_angstrom_from_the_semiconductors": 56, "structure_from_the_learned_potential": {"lattice_angstrom": [[5.035, 3.561, 0.0], [-5.035, 7.121, 0.0], [1.088, 2.569, 39.518]], "species": ["P", "P", "P", "P", "Mo", "Mo", "Mo", "Mo", "Mo", "Mo", "Mo", "Mo", "P", "P", "P", "P", "H", "H", "H", "H", "H", "H", "H", "H", "H", "H", "H", "H", "C", "C", "C", "C", "C", "C", "C", "C", "C", "C", "C", "C", "C", "C", "C", "C", "C", "C", "C", "C", "C", "C", "C", "C", "C", "C", "C", "C", "C", "C", "C", "C", "C", "C", "C", "C", "C", "C", "C", "C", "C", "C", "C", "C", "C", "C", "C", "C", "C", "C", "C", "C", "C", "C", "C", "C", "C", "C", "C", "C", "C", "C", "C", "C", "C", "C", "C", "C", "C", "C", "C", "C", "C", "C", "C", "C", "C", "C", "C", "C", "C", "C", "C", "C", "C", "C", "C", "C", "C", "C", "C", "C", "C", "C", "C", "C", "C", "C", "C", "C", "C", "C", "C", "C", "C", "C", "C", "C", "C", "C", "C", "C", "C", "C", "C", "C", "C", "C", "C", "C", "C", "C", "C", "C", "C", "C", "C", "C", "C", "C", "C", "C", "C", "C", "C", "C", "C", "C", "C", "C", "C", "C", "C", "C", "C", "C", "C", "C", "C", "C", "C", "C", "C", "C", "C", "C", "C", "C", "C", "C", "C", "C", "C", "C", "C", "C", "C", "C", "C", "C", "C", "C", "C", "C", "C", "C", "C", "C", "C", "C", "C", "C", "C", "C", "C", "C", "C", "C", "C", "C", "C", "C", "H", "H", "H", "H", "H", "H", "H", "H", "H", "H", "H", "H", "P", "P", "P", "P", "Mo", "Mo", "Mo", "Mo", "P", "P", "P", "P", "Mo", "Mo", "Mo", "Mo", "P", "P", "P", "P", "Mo", "Mo", "Mo", "Mo", "P", "P", "P", "P", "Mo", "Mo", "Mo", "Mo", "P", "P", "P", "P", "Mo", "Mo", "Mo", "Mo"], "cartesian_positions_angstrom": [[0.375, 6.469, -15.596], [1.633, 2.018, -15.596], [4.151, 3.798, -15.597], [-2.144, 4.689, -15.596], [-3.58, 6.723, -15.254], [0.195, 4.054, -15.254], [2.714, 5.834, -15.254], [-1.064, 8.505, -15.253], [0.421, 6.422, -13.336], [4.203, 3.758, -13.337], [1.667, 1.96, -13.334], [-2.106, 4.638, -13.335], [1.822, 4.429, -13.263], [-1.957, 7.101, -13.253], [0.555, 8.884, -13.261], [-0.704, 2.658, -13.258], [-0.004, 3.246, -10.319], [-1.25, 8.332, -10.334], [-1.263, 4.772, -10.326], [1.265, 1.215, -10.32], [3.782, 4.769, -10.33], [-2.526, 6.813, -10.324], [2.516, 6.804, -10.338], [-0.005, 6.812, -10.326], [2.523, 3.244, -10.324], [0.007, 10.359, -10.331], [1.271, 8.329, -10.33], [1.258, 4.769, -10.328], [0.001, 2.653, -9.402], [-0.001, 6.212, -9.406], [-1.262, 5.364, -9.404], [-1.255, 8.919, -9.412], [-2.521, 6.219, -9.408], [0.006, 9.771, -9.408], [-1.26, 1.799, -9.408], [-3.772, 5.356, -9.41], [2.522, 2.652, -9.405], [1.261, 1.806, -9.397], [2.516, 6.217, -9.415], [1.258, 5.358, -9.409], [-1.258, 4.448, -8.178], [-0.004, 7.124, -8.179], [0.0, 3.564, -8.172], [-3.776, 8.004, -8.177], [-5.036, 7.121, -8.178], [2.518, 7.124, -8.18], [3.778, 4.446, -8.179], [-2.517, 7.125, -8.174], [-1.26, 8.009, -8.18], [2.515, 3.566, -8.179], [1.256, 8.006, -8.181], [1.256, 4.452, -8.178], [-3.776, 5.338, -6.922], [-1.262, 1.778, -6.921], [2.517, 6.234, -6.918], [-1.261, 5.34, -6.918], [-2.52, 6.234, -6.915], [-0.001, 6.233, -6.918], [-1.257, 8.902, -6.92], [-0.002, 2.668, -6.917], [1.258, 1.78, -6.918], [2.517, 2.671, -6.92], [1.258, 5.341, -6.917], [0.002, 9.793, -6.917], [-2.52, 3.559, -5.66], [-0.003, 7.121, -5.662], [1.256, 8.012, -5.662], [2.516, 3.558, -5.663], [3.773, 4.45, -5.662], [-3.778, 8.012, -5.662], [-2.519, 7.123, -5.659], [-1.259, 4.45, -5.662], [-0.001, 3.558, -5.661], [-0.001, -0.001, -5.66], [1.257, 4.448, -5.662], [-1.26, 8.013, -5.662], [0.0, 2.669, -4.405], [-0.004, 6.232, -4.407], [2.516, 2.67, -4.408], [2.517, 6.231, -4.402], [-3.778, 5.339, -4.404], [1.256, 5.34, -4.404], [-1.26, 8.903, -4.406], [-1.261, 5.338, -4.404], [-2.518, 6.231, -4.404], [-1.258, 1.779, -4.403], [1.259, 1.779, -4.405], [-0.0, 9.792, -4.404], [-2.518, 7.121, -3.147], [1.259, 8.011, -3.147], [2.518, 3.561, -3.147], [-3.777, 8.011, -3.147], [0.0, 3.561, -3.147], [3.777, 4.451, -3.147], [0.0, 7.121, -3.147], [-1.259, 4.451, -3.147], [0.0, 0.0, -3.147], [-1.259, 8.011, -3.147], [-2.518, 3.561, -3.147], [1.259, 4.451, -3.147], [-1.259, 8.902, -1.888], [-2.518, 6.231, -1.888], [3.777, 5.341, -1.888], [2.518, 2.67, -1.888], [1.259, 5.341, -1.888], [0.0, 2.67, -1.888], [-3.777, 5.341, -1.888], [0.0, 6.231, -1.888], [1.259, 1.78, -1.888], [0.0, 9.792, -1.888], [-1.259, 5.341, -1.888], [2.518, 6.231, -1.888], [0.0, 0.0, -0.629], [-1.259, 8.011, -0.629], [0.0, 3.561, -0.629], [3.777, 4.451, -0.629], [-2.518, 3.561, -0.629], [1.259, 4.451, -0.629], [-2.518, 7.121, -0.629], [1.259, 8.011, -0.629], [2.518, 3.561, -0.629], [1.259, 0.89, -0.629], [0.0, 7.121, -0.629], [-1.259, 4.451, -0.629], [1.259, 1.78, 0.629], [0.0, 9.792, 0.629], [1.259, 5.341, 0.629], [0.0, 2.67, 0.629], [-1.259, 5.341, 0.629], [2.518, 6.231, 0.629], [-1.259, 8.902, 0.629], [-2.518, 6.231, 0.629], [-1.259, 1.78, 0.629], [2.518, 2.67, 0.629], [-3.777, 5.341, 0.629], [0.0, 6.231, 0.629], [2.518, 3.561, 1.888], [1.259, 0.89, 1.888], [-2.518, 3.561, 1.888], [1.259, 4.451, 1.888], [0.0, 7.121, 1.888], [-1.259, 4.451, 1.888], [0.0, 0.0, 1.888], [-1.259, 8.011, 1.888], [0.0, 3.561, 1.888], [3.777, 4.451, 1.888], [-2.518, 7.121, 1.888], [1.259, 8.011, 1.888], [-1.259, 1.78, 3.147], [2.518, 2.67, 3.147], [-1.259, 5.341, 3.147], [2.518, 6.231, 3.147], [-3.777, 5.341, 3.147], [0.0, 6.231, 3.147], [1.259, 1.78, 3.147], [0.0, 9.792, 3.147], [1.259, 5.341, 3.147], [0.0, 2.67, 3.147], [-1.259, 8.902, 3.147], [-2.518, 6.231, 3.147], [0.001, 7.121, 4.407], [-2.518, 3.56, 4.406], [-0.0, 3.56, 4.404], [-1.259, 4.451, 4.406], [-3.777, 8.013, 4.404], [3.777, 4.45, 4.406], [0.001, 0.0, 4.406], [2.518, 3.559, 4.406], [1.259, 8.013, 4.405], [-2.518, 7.122, 4.406], [-1.258, 8.011, 4.404], [1.259, 4.45, 4.405], [2.52, 6.231, 5.664], [0.001, 2.672, 5.663], [0.002, 6.231, 5.664], [-1.257, 5.34, 5.662], [0.003, 9.791, 5.662], [1.261, 5.34, 5.662], [-1.257, 1.778, 5.664], [-3.775, 5.339, 5.664], [2.52, 2.671, 5.664], [-1.257, 8.9, 5.661], [1.261, 1.781, 5.661], [-2.516, 6.231, 5.662], [-1.256, 4.457, 6.922], [3.778, 4.45, 6.921], [-3.774, 8.014, 6.919], [2.517, 3.561, 6.92], [1.258, 4.453, 6.92], [-0.0, 3.559, 6.921], [-1.256, 8.011, 6.918], [1.261, 8.012, 6.922], [0.003, 7.118, 6.923], [-2.514, 3.56, 6.92], [0.004, 10.682, 6.919], [-2.517, 7.121, 6.919], [0.003, 2.667, 8.179], [-1.257, 1.784, 8.178], [2.525, 2.668, 8.18], [1.264, 1.786, 8.178], [0.006, 6.226, 8.182], [-2.517, 6.231, 8.18], [-1.257, 5.349, 8.183], [-3.775, 5.346, 8.179], [-1.251, 8.904, 8.178], [1.264, 5.343, 8.181], [0.004, 9.792, 8.179], [2.521, 6.229, 8.18], [0.004, 7.141, 9.408], [-1.254, 4.434, 9.41], [-2.513, 7.143, 9.407], [3.781, 4.432, 9.405], [2.522, 3.579, 9.408], [0.003, 3.576, 9.41], [1.263, 7.994, 9.408], [-2.514, 3.58, 9.41], [1.262, 4.433, 9.412], [-3.772, 7.995, 9.406], [-1.254, 7.991, 9.407], [0.005, 0.02, 9.409], [-1.254, 5.029, 10.326], [-2.511, 6.554, 10.325], [0.003, 6.545, 10.323], [0.005, 2.982, 10.326], [2.521, 2.983, 10.323], [3.783, 5.027, 10.321], [1.266, 8.591, 10.322], [2.523, 6.551, 10.331], [-1.248, 8.58, 10.327], [1.258, 5.027, 10.329], [1.261, 1.473, 10.321], [-0.001, 10.104, 10.324], [1.787, 3.24, 13.319], [-0.73, 1.459, 13.32], [-1.988, 5.91, 13.324], [0.527, 7.692, 13.322], [0.336, 5.294, 13.841], [-0.923, 9.744, 13.84], [-2.181, 3.513, 13.843], [-3.44, 7.964, 13.843], [-0.529, 3.844, 15.498], [-4.307, 6.514, 15.498], [-1.788, 8.295, 15.499], [1.987, 5.624, 15.498], [1.827, 3.18, 15.82], [-0.691, 1.4, 15.82], [-1.949, 5.85, 15.821], [0.568, 7.632, 15.821], [0.914, 1.798, 17.598], [3.432, 3.579, 17.598], [-0.344, 6.249, 17.598], [-2.862, 4.469, 17.598], [-1.776, 8.275, 17.94], [-4.293, 6.495, 17.94], [2.001, 5.605, 17.94], [-0.517, 3.824, 17.94], [-2.685, 6.89, 19.714], [-0.167, 8.67, 19.714], [1.092, 4.22, 19.714], [-1.426, 2.439, 19.714], [-0.341, 6.248, 20.054], [-2.859, 4.467, 20.054], [3.436, 3.577, 20.054], [0.918, 1.797, 20.054], [-1.25, 4.862, 21.844], [1.267, 6.643, 21.844], [2.526, 2.192, 21.844], [0.009, 0.412, 21.845], [1.093, 4.222, 22.15], [-1.426, 2.442, 22.15], [-0.166, 8.673, 22.15], [-2.684, 6.892, 22.15]]}, "structure_relaxed_in_r2scan": {"lattice_angstrom": [[5.035, 3.561, 0.0], [-5.035, 7.121, 0.0], [1.054, 2.595, 39.602]], "species": ["P", "P", "P", "P", "Mo", "Mo", "Mo", "Mo", "Mo", "Mo", "Mo", "Mo", "P", "P", "P", "P", "H", "H", "H", "H", "H", "H", "H", "H", "H", "H", "H", "H", "C", "C", "C", "C", "C", "C", "C", "C", "C", "C", "C", "C", "C", "C", "C", "C", "C", "C", "C", "C", "C", "C", "C", "C", "C", "C", "C", "C", "C", "C", "C", "C", "C", "C", "C", "C", "C", "C", "C", "C", "C", "C", "C", "C", "C", "C", "C", "C", "C", "C", "C", "C", "C", "C", "C", "C", "C", "C", "C", "C", "C", "C", "C", "C", "C", "C", "C", "C", "C", "C", "C", "C", "C", "C", "C", "C", "C", "C", "C", "C", "C", "C", "C", "C", "C", "C", "C", "C", "C", "C", "C", "C", "C", "C", "C", "C", "C", "C", "C", "C", "C", "C", "C", "C", "C", "C", "C", "C", "C", "C", "C", "C", "C", "C", "C", "C", "C", "C", "C", "C", "C", "C", "C", "C", "C", "C", "C", "C", "C", "C", "C", "C", "C", "C", "C", "C", "C", "C", "C", "C", "C", "C", "C", "C", "C", "C", "C", "C", "C", "C", "C", "C", "C", "C", "C", "C", "C", "C", "C", "C", "C", "C", "C", "C", "C", "C", "C", "C", "C", "C", "C", "C", "C", "C", "C", "C", "C", "C", "C", "C", "C", "C", "C", "C", "C", "C", "C", "C", "C", "C", "C", "C", "H", "H", "H", "H", "H", "H", "H", "H", "H", "H", "H", "H", "P", "P", "P", "P", "Mo", "Mo", "Mo", "Mo", "P", "P", "P", "P", "Mo", "Mo", "Mo", "Mo", "P", "P", "P", "P", "Mo", "Mo", "Mo", "Mo", "P", "P", "P", "P", "Mo", "Mo", "Mo", "Mo", "P", "P", "P", "P", "Mo", "Mo", "Mo", "Mo"], "cartesian_positions_angstrom": [[0.386, 6.473, -15.663], [1.644, 2.023, -15.662], [4.162, 3.803, -15.663], [-2.133, 4.694, -15.662], [-3.567, 6.723, -15.32], [0.209, 4.052, -15.319], [2.729, 5.833, -15.32], [-1.049, 8.503, -15.319], [0.412, 6.438, -13.395], [4.194, 3.773, -13.395], [1.664, 1.982, -13.394], [-2.107, 4.658, -13.394], [1.827, 4.435, -13.26], [-1.95, 7.107, -13.254], [0.565, 8.889, -13.259], [-0.694, 2.66, -13.252], [0.002, 3.242, -10.326], [-1.257, 8.328, -10.338], [-1.262, 4.769, -10.337], [1.256, 1.206, -10.332], [3.775, 4.771, -10.334], [-2.52, 6.809, -10.328], [2.518, 6.803, -10.332], [0.003, 6.806, -10.333], [2.52, 3.242, -10.331], [0.007, 10.362, -10.334], [1.253, 8.326, -10.327], [1.254, 4.761, -10.322], [-0.001, 2.651, -9.409], [-0.0, 6.211, -9.412], [-1.261, 5.361, -9.416], [-1.258, 8.917, -9.418], [-2.52, 6.215, -9.413], [0.0, 9.772, -9.414], [-1.26, 1.802, -9.414], [-3.777, 5.358, -9.41], [2.518, 2.651, -9.412], [1.258, 1.8, -9.412], [2.516, 6.213, -9.412], [1.259, 5.359, -9.409], [-1.261, 4.449, -8.185], [-0.002, 7.125, -8.184], [-0.002, 3.565, -8.18], [-3.778, 8.007, -8.183], [-5.037, 7.124, -8.183], [2.517, 7.124, -8.183], [3.776, 4.448, -8.186], [-2.518, 7.126, -8.184], [-1.26, 8.01, -8.183], [2.518, 3.564, -8.183], [1.259, 8.006, -8.181], [1.258, 4.447, -8.182], [-3.779, 5.341, -6.923], [-1.258, 1.776, -6.921], [2.52, 6.229, -6.922], [-1.263, 5.341, -6.922], [-2.521, 6.233, -6.922], [-0.002, 6.23, -6.923], [-1.259, 8.901, -6.92], [-0.001, 2.67, -6.92], [1.258, 1.779, -6.92], [2.517, 2.67, -6.922], [1.259, 5.341, -6.921], [-0.001, 9.793, -6.92], [-2.519, 3.562, -5.665], [0.002, 7.12, -5.665], [1.257, 8.013, -5.665], [2.517, 3.561, -5.665], [3.777, 4.448, -5.661], [-3.776, 8.012, -5.661], [-2.519, 7.12, -5.662], [-1.26, 4.451, -5.664], [-0.002, 3.563, -5.663], [0.002, 0.001, -5.662], [1.259, 4.45, -5.663], [-1.258, 8.008, -5.664], [-0.002, 2.671, -4.405], [0.001, 6.231, -4.406], [2.518, 2.67, -4.406], [2.517, 6.231, -4.407], [-3.778, 5.341, -4.405], [1.259, 5.341, -4.406], [-1.259, 8.9, -4.406], [-1.258, 5.342, -4.406], [-2.518, 6.228, -4.403], [-1.26, 1.781, -4.405], [1.257, 1.783, -4.404], [-0.001, 9.79, -4.405], [-2.518, 7.121, -3.147], [1.259, 8.011, -3.147], [2.518, 3.561, -3.147], [-3.777, 8.011, -3.147], [0.0, 3.561, -3.147], [3.777, 4.451, -3.147], [0.0, 7.121, -3.147], [-1.259, 4.451, -3.147], [0.0, 0.0, -3.147], [-1.259, 8.011, -3.147], [-2.518, 3.561, -3.147], [1.259, 4.451, -3.147], [-1.259, 8.902, -1.888], [-2.518, 6.231, -1.888], [3.777, 5.341, -1.888], [2.518, 2.67, -1.888], [1.259, 5.341, -1.888], [0.0, 2.67, -1.888], [-3.777, 5.341, -1.888], [0.0, 6.231, -1.888], [1.259, 1.78, -1.888], [0.0, 9.792, -1.888], [-1.259, 5.341, -1.888], [2.518, 6.231, -1.888], [0.0, 0.0, -0.629], [-1.259, 8.011, -0.629], [0.0, 3.561, -0.629], [3.777, 4.451, -0.629], [-2.518, 3.561, -0.629], [1.259, 4.451, -0.629], [-2.518, 7.121, -0.629], [1.259, 8.011, -0.629], [2.518, 3.561, -0.629], [1.259, 0.89, -0.629], [0.0, 7.121, -0.629], [-1.259, 4.451, -0.629], [1.259, 1.78, 0.629], [0.0, 9.792, 0.629], [1.259, 5.341, 0.629], [0.0, 2.67, 0.629], [-1.259, 5.341, 0.629], [2.518, 6.231, 0.629], [-1.259, 8.902, 0.629], [-2.518, 6.231, 0.629], [-1.259, 1.78, 0.629], [2.518, 2.67, 0.629], [-3.777, 5.341, 0.629], [0.0, 6.231, 0.629], [2.518, 3.561, 1.888], [1.259, 0.89, 1.888], [-2.518, 3.561, 1.888], [1.259, 4.451, 1.888], [0.0, 7.121, 1.888], [-1.259, 4.451, 1.888], [0.0, 0.0, 1.888], [-1.259, 8.011, 1.888], [0.0, 3.561, 1.888], [3.777, 4.451, 1.888], [-2.518, 7.121, 1.888], [1.259, 8.011, 1.888], [-1.259, 1.78, 3.147], [2.518, 2.67, 3.147], [-1.259, 5.341, 3.147], [2.518, 6.231, 3.147], [-3.777, 5.341, 3.147], [0.0, 6.231, 3.147], [1.259, 1.78, 3.147], [0.0, 9.792, 3.147], [1.259, 5.341, 3.147], [0.0, 2.67, 3.147], [-1.259, 8.902, 3.147], [-2.518, 6.231, 3.147], [0.002, 7.122, 4.405], [-2.516, 3.562, 4.405], [0.004, 3.562, 4.406], [-1.256, 4.449, 4.406], [-3.774, 8.01, 4.407], [3.78, 4.45, 4.406], [0.003, -0.0, 4.407], [2.522, 3.56, 4.407], [1.26, 8.011, 4.407], [-2.516, 7.12, 4.406], [-1.258, 8.009, 4.406], [1.263, 4.45, 4.405], [2.52, 6.233, 5.664], [0.004, 2.672, 5.665], [0.004, 6.231, 5.663], [-1.254, 5.342, 5.664], [0.002, 9.79, 5.666], [1.263, 5.342, 5.664], [-1.255, 1.783, 5.664], [-3.773, 5.341, 5.666], [2.521, 2.67, 5.666], [-1.255, 8.9, 5.666], [1.262, 1.781, 5.666], [-2.515, 6.231, 5.666], [-1.255, 4.452, 6.924], [3.782, 4.452, 6.922], [-3.772, 8.01, 6.924], [2.523, 3.562, 6.923], [1.263, 4.451, 6.922], [0.004, 3.562, 6.924], [-1.254, 8.008, 6.924], [1.262, 8.012, 6.925], [0.006, 7.118, 6.924], [-2.512, 3.562, 6.924], [0.004, 10.68, 6.925], [-2.513, 7.12, 6.925], [0.003, 2.668, 8.184], [-1.253, 1.782, 8.185], [2.525, 2.667, 8.183], [1.264, 1.786, 8.185], [0.005, 6.226, 8.188], [-2.511, 6.227, 8.186], [-1.254, 5.343, 8.186], [-3.769, 5.343, 8.187], [-1.253, 8.903, 8.183], [1.266, 5.343, 8.186], [0.006, 9.786, 8.187], [2.524, 6.227, 8.185], [0.007, 7.139, 9.42], [-1.252, 4.432, 9.417], [-2.512, 7.14, 9.417], [3.782, 4.432, 9.417], [2.525, 3.576, 9.415], [0.006, 3.579, 9.416], [1.266, 7.994, 9.42], [-2.51, 3.578, 9.417], [1.265, 4.429, 9.417], [-3.771, 7.996, 9.419], [-1.252, 7.994, 9.417], [0.007, 0.018, 9.417], [-1.254, 5.026, 10.333], [-2.512, 6.54, 10.329], [0.008, 6.548, 10.338], [0.007, 2.99, 10.335], [2.523, 2.986, 10.333], [3.782, 5.025, 10.334], [1.263, 8.581, 10.34], [2.531, 6.546, 10.335], [-1.253, 8.586, 10.335], [1.265, 5.021, 10.334], [1.27, 1.465, 10.338], [0.005, 10.113, 10.338], [1.795, 3.225, 13.293], [-0.724, 1.444, 13.293], [-1.982, 5.895, 13.293], [0.535, 7.676, 13.293], [0.336, 5.288, 13.821], [-0.922, 9.739, 13.82], [-2.182, 3.508, 13.82], [-3.441, 7.959, 13.821], [-0.513, 3.818, 15.478], [-4.29, 6.488, 15.478], [-1.772, 8.269, 15.478], [2.005, 5.598, 15.478], [1.84, 3.162, 15.802], [-0.678, 1.382, 15.802], [-1.937, 5.833, 15.803], [0.581, 7.613, 15.802], [0.919, 1.793, 17.611], [3.437, 3.573, 17.611], [-0.339, 6.244, 17.611], [-2.857, 4.463, 17.611], [-1.774, 8.273, 17.943], [-4.292, 6.492, 17.943], [2.002, 5.602, 17.943], [-0.515, 3.822, 17.943], [-2.703, 6.916, 19.718], [-0.185, 8.696, 19.718], [1.074, 4.245, 19.717], [-1.444, 2.465, 19.718], [-0.351, 6.26, 20.069], [-2.869, 4.48, 20.07], [3.426, 3.59, 20.069], [0.908, 1.81, 20.07], [-1.258, 4.873, 21.871], [1.26, 6.653, 21.871], [2.518, 2.203, 21.871], [0.001, 0.422, 21.871], [1.093, 4.219, 22.148], [-1.425, 2.439, 22.148], [-0.166, 8.67, 22.148], [-2.684, 6.89, 22.148]]}}, {"contact_face": "(10-11)", "contact_strains_percent": [2.0, -3.9], "area_angstrom2": 53.8, "formula": "C180H24Mo26P28", "electron_barrier_eV": 4.89, "hole_barrier_eV": 0.41, "interface_energy_J_per_m2": 1.02, "k_mesh": [6, 2, 1], "largest_force_eV_per_angstrom": 0.342, "relaxation_settled": true, "thickest_mixed_layer_angstrom": 0.0, "contact_atoms": 54, "contact_atoms_over_3.6_angstrom_from_the_semiconductors": 54, "structure_from_the_learned_potential": {"lattice_angstrom": [[2.518, 3.561, 0.0], [-10.071, 7.121, 0.0], [4.406, -3.131, 38.267]], "species": ["P", "P", "P", "P", "Mo", "Mo", "Mo", "Mo", "P", "P", "P", "P", "Mo", "Mo", "H", "H", "H", "H", "H", "H", "H", "H", "H", "H", "H", "H", "C", "C", "C", "C", "C", "C", "C", "C", "C", "C", "C", "C", "C", "C", "C", "C", "C", "C", "C", "C", "C", "C", "C", "C", "C", "C", "C", "C", "C", "C", "C", "C", "C", "C", "C", "C", "C", "C", "C", "C", "C", "C", "C", "C", "C", "C", "C", "C", "C", "C", "C", "C", "C", "C", "C", "C", "C", "C", "C", "C", "C", "C", "C", "C", "C", "C", "C", "C", "C", "C", "C", "C", "C", "C", "C", "C", "C", "C", "C", "C", "C", "C", "C", "C", "C", "C", "C", "C", "C", "C", "C", "C", "C", "C", "C", "C", "C", "C", "C", "C", "C", "C", "C", "C", "C", "C", "C", "C", "C", "C", "C", "C", "C", "C", "C", "C", "C", "C", "C", "C", "C", "C", "C", "C", "C", "C", "C", "C", "C", "C", "C", "C", "C", "C", "C", "C", "C", "C", "C", "C", "C", "C", "C", "C", "C", "C", "C", "C", "C", "C", "C", "C", "C", "C", "C", "C", "C", "C", "C", "C", "C", "C", "C", "C", "C", "C", "C", "C", "C", "C", "C", "C", "C", "C", "C", "C", "C", "C", "C", "C", "H", "H", "H", "H", "H", "H", "H", "H", "H", "H", "H", "H", "P", "P", "P", "P", "Mo", "Mo", "Mo", "Mo", "P", "P", "P", "P", "Mo", "Mo", "Mo", "Mo", "P", "P", "P", "P", "Mo", "Mo", "Mo", "Mo", "P", "P", "P", "P", "Mo", "Mo", "Mo", "Mo", "P", "P", "P", "P", "Mo", "Mo", "Mo", "Mo"], "cartesian_positions_angstrom": [[-7.661, 10.245, -14.148], [-3.884, 4.901, -14.143], [-7.048, 5.794, -14.048], [-0.754, 4.013, -14.047], [-1.891, 6.146, -13.843], [-8.185, 7.931, -13.844], [-1.255, 1.742, -13.768], [-5.031, 7.083, -13.765], [-6.386, 8.163, -12.097], [-2.619, 2.801, -12.09], [0.458, 1.74, -11.986], [-3.32, 7.072, -11.981], [-7.586, 10.07, -11.838], [-3.809, 4.72, -11.833], [-7.546, 10.112, -9.082], [-2.516, 6.542, -9.066], [-3.768, 5.016, -9.075], [-8.806, 8.577, -9.07], [-5.02, 6.561, -9.072], [-1.256, 5.013, -9.073], [0.007, 2.979, -9.068], [-6.288, 5.02, -9.069], [-7.543, 6.54, -9.066], [-1.258, 1.458, -9.067], [-6.29, 8.58, -9.065], [-2.514, 2.983, -9.068], [-5.03, 3.571, -8.146], [0.006, 0.022, -8.149], [-8.804, 7.989, -8.15], [-1.256, 4.423, -8.152], [1.261, 4.426, -8.15], [0.004, 3.572, -8.15], [-7.549, 7.135, -8.148], [-3.767, 7.99, -8.15], [-6.292, 7.988, -8.148], [-3.772, 4.42, -8.145], [-5.028, 7.144, -8.147], [-2.514, 3.572, -8.15], [-7.55, 9.786, -6.923], [-6.286, 5.339, -6.918], [-1.255, 1.777, -6.922], [-3.768, 5.342, -6.923], [-2.506, 6.222, -6.918], [0.004, 2.66, -6.92], [-8.807, 8.898, -6.92], [-5.028, 6.225, -6.921], [-7.547, 6.221, -6.92], [-1.25, 5.334, -6.923], [-2.512, 2.663, -6.919], [-6.292, 8.9, -6.923], [0.006, 3.554, -5.664], [-6.294, 4.448, -5.661], [-2.514, 3.557, -5.663], [-1.255, 0.89, -5.661], [-5.036, 7.116, -5.66], [-8.806, 8.008, -5.661], [-3.772, 4.452, -5.659], [-2.514, 7.12, -5.664], [-7.548, 7.114, -5.661], [0.003, -0.003, -5.663], [-1.253, 4.448, -5.66], [-6.294, 8.013, -5.661], [-0.001, 2.668, -4.404], [-2.514, 2.67, -4.404], [-7.552, 6.228, -4.403], [-3.776, 5.343, -4.403], [-1.258, 1.777, -4.405], [-6.296, 5.337, -4.405], [-5.038, 6.227, -4.402], [-7.555, 9.79, -4.405], [-1.255, 5.341, -4.405], [1.258, 1.778, -4.405], [-6.295, 8.901, -4.404], [-2.515, 6.23, -4.406], [-7.553, 7.121, -3.147], [-6.294, 8.011, -3.147], [-2.518, 7.121, -3.147], [-3.777, 4.451, -3.147], [-5.036, 7.121, -3.147], [-3.777, 8.011, -3.147], [-2.518, 3.561, -3.147], [-1.259, 4.451, -3.147], [-7.553, 10.682, -3.147], [-8.812, 8.011, -3.147], [0.0, 3.561, -3.147], [-1.259, 0.89, -3.147], [-6.294, 8.902, -1.888], [-7.553, 6.231, -1.888], [-3.777, 5.341, -1.888], [-2.518, 6.231, -1.888], [-6.294, 5.341, -1.888], [-5.036, 6.231, -1.888], [-1.259, 5.341, -1.888], [-2.518, 2.67, -1.888], [-8.812, 8.902, -1.888], [-7.553, 9.792, -1.888], [-1.259, 1.78, -1.888], [0.0, 2.67, -1.888], [-7.553, 7.121, -0.629], [-6.294, 8.011, -0.629], [-2.518, 7.121, -0.629], [-3.777, 4.451, -0.629], [-5.036, 7.121, -0.629], [-3.777, 8.011, -0.629], [-2.518, 3.561, -0.629], [-1.259, 4.451, -0.629], [-7.553, 10.682, -0.629], [-8.812, 8.011, -0.629], [0.0, 3.561, -0.629], [1.259, 4.451, -0.629], [-6.294, 8.902, 0.629], [-7.553, 6.231, 0.629], [-3.777, 5.341, 0.629], [-2.518, 6.231, 0.629], [-6.294, 5.341, 0.629], [-5.036, 6.231, 0.629], [-1.259, 5.341, 0.629], [-2.518, 2.67, 0.629], [-8.812, 8.902, 0.629], [-7.553, 9.792, 0.629], [-1.259, 1.78, 0.629], [0.0, 2.67, 0.629], [-7.553, 7.121, 1.888], [-6.294, 8.011, 1.888], [-2.518, 7.121, 1.888], [-3.777, 4.451, 1.888], [-5.036, 7.121, 1.888], [-3.777, 8.011, 1.888], [-2.518, 3.561, 1.888], [-1.259, 4.451, 1.888], [-7.553, 10.682, 1.888], [-8.812, 8.011, 1.888], [0.0, 3.561, 1.888], [1.259, 4.451, 1.888], [-6.294, 8.902, 3.147], [-7.553, 6.231, 3.147], [-3.777, 5.341, 3.147], [-2.518, 6.231, 3.147], [-6.294, 5.341, 3.147], [-5.036, 6.231, 3.147], [-1.259, 5.341, 3.147], [-2.518, 2.67, 3.147], [-8.812, 8.902, 3.147], [-7.553, 9.792, 3.147], [-1.259, 1.78, 3.147], [0.0, 2.67, 3.147], [-2.516, 3.56, 4.407], [-1.258, 4.453, 4.406], [-3.775, 8.011, 4.404], [0.001, 3.56, 4.406], [-5.033, 3.56, 4.406], [-7.552, 7.123, 4.404], [1.258, 4.453, 4.406], [-0.001, -0.0, 4.404], [-8.813, 8.011, 4.404], [-6.291, 8.012, 4.404], [-5.034, 7.12, 4.404], [-3.775, 4.452, 4.406], [-6.296, 5.338, 5.663], [-1.256, 5.342, 5.664], [-2.514, 2.67, 5.664], [-1.256, 1.779, 5.664], [-2.517, 6.23, 5.663], [-3.776, 5.34, 5.664], [0.003, 2.669, 5.663], [-7.549, 9.794, 5.662], [-7.553, 6.232, 5.661], [-5.036, 6.229, 5.659], [1.264, 1.78, 5.661], [-6.293, 8.899, 5.662], [-1.258, 4.452, 6.921], [-3.778, 8.011, 6.92], [-1.259, 0.889, 6.92], [-8.813, 8.014, 6.918], [-0.0, 3.558, 6.92], [-2.516, 3.559, 6.922], [-7.555, 7.122, 6.919], [-6.294, 8.01, 6.92], [-3.776, 4.449, 6.919], [-5.036, 7.119, 6.915], [-5.036, 3.56, 6.919], [0.001, -0.002, 6.921], [-1.258, 1.782, 8.178], [-6.296, 5.344, 8.177], [-7.554, 6.229, 8.178], [0.001, 2.665, 8.177], [1.259, 1.782, 8.179], [-1.259, 5.344, 8.182], [-5.038, 6.227, 8.175], [-2.519, 6.228, 8.178], [-2.516, 2.664, 8.177], [-3.778, 5.345, 8.175], [-6.293, 8.903, 8.178], [-7.552, 9.786, 8.178], [-5.03, 7.141, 9.403], [-5.033, 3.582, 9.404], [-3.773, 7.998, 9.409], [0.004, 3.574, 9.407], [-3.774, 4.435, 9.404], [-6.294, 7.988, 9.405], [-8.813, 7.992, 9.408], [0.002, 0.012, 9.407], [1.263, 4.429, 9.405], [-7.555, 7.137, 9.41], [-1.256, 4.426, 9.406], [-2.517, 3.576, 9.405], [0.008, 2.982, 10.325], [-2.515, 6.546, 10.319], [-5.03, 6.548, 10.321], [-7.545, 10.099, 10.322], [-3.778, 5.033, 10.317], [-6.292, 8.58, 10.324], [-6.285, 5.032, 10.326], [-8.812, 8.59, 10.323], [-1.258, 1.466, 10.32], [-2.516, 2.986, 10.325], [-1.256, 5.023, 10.322], [-7.558, 6.539, 10.324], [-4.798, 8.169, 13.49], [-7.944, 9.057, 13.492], [-1.018, 2.828, 13.491], [-4.166, 3.716, 13.492], [-5.285, 5.842, 14.023], [1.011, 4.063, 14.025], [-2.138, 4.952, 14.025], [-8.434, 6.733, 14.026], [-6.717, 6.894, 15.662], [-0.423, 5.115, 15.663], [-3.571, 6.004, 15.662], [0.205, 0.663, 15.665], [-4.719, 8.162, 16.033], [-0.942, 2.822, 16.033], [-7.868, 9.053, 16.035], [-4.091, 3.712, 16.034], [0.758, 2.946, 17.78], [-6.164, 9.178, 17.775], [-2.387, 3.837, 17.775], [-5.536, 4.727, 17.779], [-0.391, 5.094, 18.142], [0.234, 0.646, 18.146], [-3.542, 5.987, 18.145], [-6.686, 6.874, 18.142], [-1.211, 1.668, 19.903], [-8.132, 7.897, 19.894], [-1.838, 6.117, 19.893], [-4.987, 7.009, 19.902], [-2.36, 3.813, 20.25], [0.786, 2.927, 20.261], [-5.508, 4.708, 20.26], [-6.137, 9.153, 20.249], [-0.671, 3.946, 22.017], [-7.575, 10.18, 22.004], [-3.799, 4.841, 22.004], [-6.966, 5.727, 22.015], [-1.796, 6.089, 22.358], [-1.202, 1.653, 22.389], [-4.979, 6.995, 22.387], [-8.091, 7.869, 22.358]]}, "structure_relaxed_in_r2scan": {"lattice_angstrom": [[2.518, 3.561, 0.0], [-10.071, 7.121, 0.0], [4.408, -3.179, 38.192]], "species": ["P", "P", "P", "P", "Mo", "Mo", "Mo", "Mo", "P", "P", "P", "P", "Mo", "Mo", "H", "H", "H", "H", "H", "H", "H", "H", "H", "H", "H", "H", "C", "C", "C", "C", "C", "C", "C", "C", "C", "C", "C", "C", "C", "C", "C", "C", "C", "C", "C", "C", "C", "C", "C", "C", "C", "C", "C", "C", "C", "C", "C", "C", "C", "C", "C", "C", "C", "C", "C", "C", "C", "C", "C", "C", "C", "C", "C", "C", "C", "C", "C", "C", "C", "C", "C", "C", "C", "C", "C", "C", "C", "C", "C", "C", "C", "C", "C", "C", "C", "C", "C", "C", "C", "C", "C", "C", "C", "C", "C", "C", "C", "C", "C", "C", "C", "C", "C", "C", "C", "C", "C", "C", "C", "C", "C", "C", "C", "C", "C", "C", "C", "C", "C", "C", "C", "C", "C", "C", "C", "C", "C", "C", "C", "C", "C", "C", "C", "C", "C", "C", "C", "C", "C", "C", "C", "C", "C", "C", "C", "C", "C", "C", "C", "C", "C", "C", "C", "C", "C", "C", "C", "C", "C", "C", "C", "C", "C", "C", "C", "C", "C", "C", "C", "C", "C", "C", "C", "C", "C", "C", "C", "C", "C", "C", "C", "C", "C", "C", "C", "C", "C", "C", "C", "C", "C", "C", "C", "C", "C", "C", "H", "H", "H", "H", "H", "H", "H", "H", "H", "H", "H", "H", "P", "P", "P", "P", "Mo", "Mo", "Mo", "Mo", "P", "P", "P", "P", "Mo", "Mo", "Mo", "Mo", "P", "P", "P", "P", "Mo", "Mo", "Mo", "Mo", "P", "P", "P", "P", "Mo", "Mo", "Mo", "Mo", "P", "P", "P", "P", "Mo", "Mo", "Mo", "Mo"], "cartesian_positions_angstrom": [[-7.665, 10.232, -14.101], [-3.888, 4.891, -14.101], [-7.064, 5.764, -14.052], [-0.771, 3.984, -14.051], [-1.89, 6.129, -13.785], [-8.184, 7.909, -13.785], [-1.25, 1.713, -13.737], [-5.025, 7.054, -13.737], [-6.371, 8.169, -12.046], [-2.597, 2.827, -12.042], [0.45, 1.755, -12.002], [-3.325, 7.098, -12.002], [-7.567, 10.077, -11.772], [-3.789, 4.74, -11.774], [-7.557, 10.112, -9.091], [-2.503, 6.542, -9.073], [-3.764, 5.015, -9.085], [-8.818, 8.588, -9.074], [-5.039, 6.56, -9.074], [-1.254, 5.022, -9.082], [-0.004, 2.98, -9.083], [-6.284, 5.01, -9.074], [-7.557, 6.555, -9.082], [-1.27, 1.47, -9.079], [-6.292, 8.573, -9.069], [-2.499, 2.976, -9.077], [-5.023, 3.576, -8.158], [-0.002, 0.027, -8.159], [-8.814, 7.997, -8.158], [-1.253, 4.432, -8.162], [1.254, 4.435, -8.164], [0.001, 3.575, -8.167], [-7.558, 7.14, -8.159], [-3.767, 7.985, -8.152], [-6.295, 7.987, -8.15], [-3.761, 4.421, -8.151], [-5.031, 7.143, -8.151], [-2.503, 3.568, -8.162], [-7.548, 9.789, -6.931], [-6.29, 5.346, -6.929], [-1.252, 1.785, -6.932], [-3.77, 5.348, -6.929], [-2.51, 6.228, -6.927], [0.003, 2.672, -6.93], [-8.81, 8.908, -6.928], [-5.03, 6.229, -6.923], [-7.549, 6.231, -6.927], [-1.254, 5.342, -6.93], [-2.514, 2.665, -6.928], [-6.288, 8.907, -6.927], [0.004, 3.558, -5.664], [-6.289, 4.45, -5.668], [-2.514, 3.554, -5.666], [-1.259, 0.891, -5.671], [-5.032, 7.123, -5.661], [-8.81, 8.015, -5.667], [-3.771, 4.449, -5.667], [-2.512, 7.119, -5.665], [-7.551, 7.124, -5.665], [0.002, 0.003, -5.666], [-1.256, 4.447, -5.668], [-6.291, 8.016, -5.665], [-0.004, 2.668, -4.404], [-2.52, 2.669, -4.405], [-7.551, 6.231, -4.407], [-3.776, 5.341, -4.407], [-1.262, 1.777, -4.408], [-6.294, 5.338, -4.408], [-5.036, 6.228, -4.406], [-7.553, 9.791, -4.407], [-1.259, 5.337, -4.408], [1.258, 1.781, -4.407], [-6.293, 8.903, -4.404], [-2.516, 6.229, -4.406], [-7.553, 7.121, -3.147], [-6.294, 8.011, -3.147], [-2.518, 7.121, -3.147], [-3.777, 4.451, -3.147], [-5.036, 7.121, -3.147], [-3.777, 8.011, -3.147], [-2.518, 3.561, -3.147], [-1.259, 4.451, -3.147], [-7.553, 10.682, -3.147], [-8.812, 8.011, -3.147], [0.0, 3.561, -3.147], [-1.259, 0.89, -3.147], [-6.294, 8.902, -1.888], [-7.553, 6.231, -1.888], [-3.777, 5.341, -1.888], [-2.518, 6.231, -1.888], [-6.294, 5.341, -1.888], [-5.036, 6.231, -1.888], [-1.259, 5.341, -1.888], [-2.518, 2.67, -1.888], [-8.812, 8.902, -1.888], [-7.553, 9.792, -1.888], [-1.259, 1.78, -1.888], [0.0, 2.67, -1.888], [-7.553, 7.121, -0.629], [-6.294, 8.011, -0.629], [-2.518, 7.121, -0.629], [-3.777, 4.451, -0.629], [-5.036, 7.121, -0.629], [-3.777, 8.011, -0.629], [-2.518, 3.561, -0.629], [-1.259, 4.451, -0.629], [-7.553, 10.682, -0.629], [-8.812, 8.011, -0.629], [0.0, 3.561, -0.629], [1.259, 4.451, -0.629], [-6.294, 8.902, 0.629], [-7.553, 6.231, 0.629], [-3.777, 5.341, 0.629], [-2.518, 6.231, 0.629], [-6.294, 5.341, 0.629], [-5.036, 6.231, 0.629], [-1.259, 5.341, 0.629], [-2.518, 2.67, 0.629], [-8.812, 8.902, 0.629], [-7.553, 9.792, 0.629], [-1.259, 1.78, 0.629], [0.0, 2.67, 0.629], [-7.553, 7.121, 1.888], [-6.294, 8.011, 1.888], [-2.518, 7.121, 1.888], [-3.777, 4.451, 1.888], [-5.036, 7.121, 1.888], [-3.777, 8.011, 1.888], [-2.518, 3.561, 1.888], [-1.259, 4.451, 1.888], [-7.553, 10.682, 1.888], [-8.812, 8.011, 1.888], [0.0, 3.561, 1.888], [1.259, 4.451, 1.888], [-6.294, 8.902, 3.147], [-7.553, 6.231, 3.147], [-3.777, 5.341, 3.147], [-2.518, 6.231, 3.147], [-6.294, 5.341, 3.147], [-5.036, 6.231, 3.147], [-1.259, 5.341, 3.147], [-2.518, 2.67, 3.147], [-8.812, 8.902, 3.147], [-7.553, 9.792, 3.147], [-1.259, 1.78, 3.147], [0.0, 2.67, 3.147], [-2.515, 3.561, 4.407], [-1.258, 4.452, 4.409], [-3.778, 8.011, 4.408], [0.001, 3.564, 4.407], [-5.037, 3.561, 4.409], [-7.552, 7.122, 4.408], [1.26, 4.452, 4.408], [0.001, 0.002, 4.407], [-8.811, 8.011, 4.408], [-6.293, 8.01, 4.407], [-5.035, 7.121, 4.408], [-3.775, 4.447, 4.404], [-6.294, 5.339, 5.668], [-1.258, 5.342, 5.668], [-2.515, 2.668, 5.665], [-1.255, 1.779, 5.67], [-2.52, 6.228, 5.668], [-3.778, 5.337, 5.664], [-0.0, 2.673, 5.666], [-7.554, 9.791, 5.666], [-7.55, 6.231, 5.667], [-5.036, 6.228, 5.667], [1.256, 1.782, 5.667], [-6.292, 8.905, 5.664], [-1.262, 4.45, 6.926], [-3.777, 8.01, 6.928], [-1.259, 0.888, 6.929], [-8.813, 8.01, 6.925], [-0.002, 3.561, 6.927], [-2.518, 3.556, 6.926], [-7.553, 7.12, 6.928], [-6.297, 8.014, 6.922], [-3.776, 4.449, 6.925], [-5.04, 7.123, 6.923], [-5.034, 3.561, 6.925], [-0.001, -0.002, 6.926], [-1.26, 1.783, 8.19], [-6.296, 5.349, 8.185], [-7.559, 6.224, 8.19], [0.0, 2.666, 8.188], [1.259, 1.782, 8.187], [-1.26, 5.342, 8.189], [-5.034, 6.228, 8.185], [-2.519, 6.226, 8.185], [-2.52, 2.665, 8.191], [-3.776, 5.342, 8.186], [-6.299, 8.899, 8.188], [-7.554, 9.785, 8.185], [-5.038, 7.141, 9.414], [-5.036, 3.583, 9.413], [-3.78, 7.995, 9.414], [0.002, 3.576, 9.42], [-3.77, 4.429, 9.417], [-6.297, 7.992, 9.424], [-8.811, 7.991, 9.417], [0.001, 0.014, 9.418], [1.261, 4.431, 9.42], [-7.554, 7.138, 9.419], [-1.255, 4.431, 9.422], [-2.512, 3.574, 9.424], [-0.0, 2.984, 10.337], [-2.517, 6.549, 10.328], [-5.041, 6.551, 10.333], [-7.552, 10.102, 10.335], [-3.771, 5.024, 10.333], [-6.3, 8.586, 10.34], [-6.297, 5.031, 10.329], [-8.812, 8.583, 10.334], [-1.255, 1.466, 10.335], [-2.512, 2.982, 10.341], [-1.253, 5.024, 10.338], [-7.55, 6.544, 10.336], [-4.8, 8.204, 13.448], [-7.946, 9.094, 13.444], [-1.024, 2.864, 13.449], [-4.169, 3.754, 13.444], [-5.297, 5.853, 14.009], [0.998, 4.073, 14.01], [-2.15, 4.964, 14.008], [-8.445, 6.744, 14.008], [-6.727, 6.932, 15.618], [-0.432, 5.152, 15.618], [-3.579, 6.042, 15.619], [0.198, 0.702, 15.619], [-4.724, 8.191, 15.991], [-0.947, 2.85, 15.991], [-7.874, 9.082, 15.988], [-4.098, 3.741, 15.988], [0.754, 2.958, 17.746], [-6.173, 9.188, 17.741], [-2.396, 3.847, 17.74], [-5.54, 4.738, 17.746], [-0.393, 5.096, 18.112], [0.235, 0.651, 18.109], [-3.542, 5.992, 18.109], [-6.688, 6.876, 18.112], [-1.21, 1.65, 19.868], [-8.136, 7.882, 19.853], [-1.841, 6.102, 19.853], [-4.987, 6.991, 19.869], [-2.351, 3.789, 20.213], [0.788, 2.905, 20.228], [-5.506, 4.685, 20.228], [-6.128, 9.13, 20.214], [-0.668, 3.909, 21.97], [-7.569, 10.137, 21.961], [-3.793, 4.796, 21.961], [-6.963, 5.689, 21.97], [-1.794, 6.048, 22.32], [-1.191, 1.607, 22.352], [-4.968, 6.948, 22.352], [-8.088, 7.828, 22.32]]}}, {"contact_face": "(10-11)", "contact_strains_percent": [2.0, -3.9], "area_angstrom2": 53.8, "formula": "C168H24Mo26P28", "electron_barrier_eV": 4.93, "hole_barrier_eV": 0.37, "interface_energy_J_per_m2": 0.99, "rough_electron_barriers_at_the_semiconductors_upper_and_lower_faces_from_the_field_in_its_middle_eV": [5.03, 4.83], "k_mesh": [6, 2, 1], "largest_force_eV_per_angstrom": 0.173, "relaxation_settled": true, "thickest_mixed_layer_angstrom": 0.0, "contact_atoms": 54, "contact_atoms_over_3.6_angstrom_from_the_semiconductors": 54, "structure_from_the_learned_potential": {"lattice_angstrom": [[2.518, 3.561, 0.0], [-10.071, 7.121, 0.0], [2.226, -3.063, 37.066]], "species": ["P", "P", "P", "P", "Mo", "Mo", "Mo", "Mo", "P", "P", "P", "P", "Mo", "Mo", "H", "H", "H", "H", "H", "H", "H", "H", "H", "H", "H", "H", "C", "C", "C", "C", "C", "C", "C", "C", "C", "C", "C", "C", "C", "C", "C", "C", "C", "C", "C", "C", "C", "C", "C", "C", "C", "C", "C", "C", "C", "C", "C", "C", "C", "C", "C", "C", "C", "C", "C", "C", "C", "C", "C", "C", "C", "C", "C", "C", "C", "C", "C", "C", "C", "C", "C", "C", "C", "C", "C", "C", "C", "C", "C", "C", "C", "C", "C", "C", "C", "C", "C", "C", "C", "C", "C", "C", "C", "C", "C", "C", "C", "C", "C", "C", "C", "C", "C", "C", "C", "C", "C", "C", "C", "C", "C", "C", "C", "C", "C", "C", "C", "C", "C", "C", "C", "C", "C", "C", "C", "C", "C", "C", "C", "C", "C", "C", "C", "C", "C", "C", "C", "C", "C", "C", "C", "C", "C", "C", "C", "C", "C", "C", "C", "C", "C", "C", "C", "C", "C", "C", "C", "C", "C", "C", "C", "C", "C", "C", "C", "C", "C", "C", "C", "C", "C", "C", "C", "C", "C", "C", "C", "C", "C", "C", "C", "C", "C", "C", "H", "H", "H", "H", "H", "H", "H", "H", "H", "H", "H", "H", "P", "P", "P", "P", "Mo", "Mo", "Mo", "Mo", "P", "P", "P", "P", "Mo", "Mo", "Mo", "Mo", "P", "P", "P", "P", "Mo", "Mo", "Mo", "Mo", "P", "P", "P", "P", "Mo", "Mo", "Mo", "Mo", "P", "P", "P", "P", "Mo", "Mo", "Mo", "Mo"], "cartesian_positions_angstrom": [[0.365, 3.276, -14.213], [-5.93, 5.056, -14.214], [-1.521, 5.931, -14.123], [-7.815, 7.712, -14.121], [-1.645, 2.012, -13.912], [-5.422, 7.352, -13.91], [-3.494, 4.699, -13.837], [-7.27, 10.042, -13.835], [-2.027, 3.79, -12.167], [-5.805, 9.13, -12.162], [-0.295, 0.98, -12.051], [-4.069, 6.318, -12.051], [-6.122, 5.07, -11.906], [0.172, 3.289, -11.905], [0.004, 2.985, -9.078], [-6.29, 5.025, -9.076], [-3.775, 5.024, -9.068], [-5.032, 6.557, -9.073], [-1.255, 5.033, -9.07], [-2.512, 3.001, -9.071], [-7.556, 10.121, -9.069], [-1.26, 1.464, -9.069], [-6.288, 8.59, -9.068], [-8.809, 8.586, -9.067], [-2.52, 6.548, -9.065], [-7.551, 6.549, -9.065], [-3.776, 4.435, -8.148], [-5.037, 7.146, -8.152], [-0.002, 3.584, -8.151], [-2.515, 3.588, -8.15], [-1.257, 4.442, -8.152], [-3.775, 7.992, -8.147], [-6.294, 8.0, -8.149], [1.255, 4.435, -8.149], [-8.809, 7.997, -8.148], [-5.035, 3.582, -8.149], [-0.0, 0.027, -8.148], [-7.551, 7.145, -8.149], [-5.037, 6.232, -6.924], [-7.552, 6.233, -6.92], [-0.001, 2.667, -6.924], [-2.516, 2.676, -6.922], [-6.296, 5.347, -6.923], [-1.261, 1.786, -6.92], [-1.255, 5.348, -6.92], [-3.777, 5.347, -6.919], [-2.517, 6.23, -6.919], [-7.552, 9.795, -6.921], [1.26, 1.787, -6.918], [-6.294, 8.91, -6.919], [-3.775, 8.014, -5.663], [0.001, 0.003, -5.661], [-1.26, 0.892, -5.663], [-7.554, 7.122, -5.66], [-5.035, 3.56, -5.66], [-1.256, 4.456, -5.662], [-2.516, 3.565, -5.662], [-5.036, 7.122, -5.664], [-3.778, 4.454, -5.662], [-0.0, 3.559, -5.664], [-8.81, 8.016, -5.661], [-6.295, 8.016, -5.662], [-2.519, 6.232, -4.404], [-6.296, 5.342, -4.403], [-3.778, 5.342, -4.403], [-7.554, 9.793, -4.406], [1.258, 1.781, -4.403], [-1.259, 5.342, -4.402], [-5.037, 6.233, -4.407], [-0.001, 2.67, -4.406], [-7.556, 6.231, -4.405], [-1.261, 1.781, -4.405], [-6.296, 8.901, -4.403], [-2.519, 2.674, -4.406], [-7.553, 7.121, -3.147], [-6.294, 8.011, -3.147], [-2.518, 7.121, -3.147], [-3.777, 4.451, -3.147], [-5.036, 7.121, -3.147], [-3.777, 8.011, -3.147], [-2.518, 3.561, -3.147], [-1.259, 4.451, -3.147], [-7.553, 10.682, -3.147], [-8.812, 8.011, -3.147], [0.0, 3.561, -3.147], [-1.259, 0.89, -3.147], [-6.294, 8.902, -1.888], [-7.553, 6.231, -1.888], [-3.777, 5.341, -1.888], [-2.518, 6.231, -1.888], [-6.294, 5.341, -1.888], [-5.036, 6.231, -1.888], [-1.259, 5.341, -1.888], [-2.518, 2.67, -1.888], [-8.812, 8.902, -1.888], [-7.553, 9.792, -1.888], [-1.259, 1.78, -1.888], [0.0, 2.67, -1.888], [-7.553, 7.121, -0.629], [-6.294, 8.011, -0.629], [-2.518, 7.121, -0.629], [-3.777, 4.451, -0.629], [-5.036, 7.121, -0.629], [-3.777, 8.011, -0.629], [-2.518, 3.561, -0.629], [-1.259, 4.451, -0.629], [-7.553, 10.682, -0.629], [-8.812, 8.011, -0.629], [0.0, 3.561, -0.629], [1.259, 4.451, -0.629], [-6.294, 8.902, 0.629], [-7.553, 6.231, 0.629], [-3.777, 5.341, 0.629], [-2.518, 6.231, 0.629], [-6.294, 5.341, 0.629], [-5.036, 6.231, 0.629], [-1.259, 5.341, 0.629], [-2.518, 2.67, 0.629], [-8.812, 8.902, 0.629], [-7.553, 9.792, 0.629], [-1.259, 1.78, 0.629], [0.0, 2.67, 0.629], [-7.553, 7.121, 1.888], [-6.294, 8.011, 1.888], [-2.518, 7.121, 1.888], [-3.777, 4.451, 1.888], [-5.036, 7.121, 1.888], [-3.777, 8.011, 1.888], [-2.518, 3.561, 1.888], [-1.259, 4.451, 1.888], [-7.553, 10.682, 1.888], [-8.812, 8.011, 1.888], [0.0, 3.561, 1.888], [1.259, 4.451, 1.888], [-6.294, 8.902, 3.147], [-7.553, 6.231, 3.147], [-3.777, 5.341, 3.147], [-2.518, 6.231, 3.147], [-6.294, 5.341, 3.147], [-5.036, 6.231, 3.147], [-1.259, 5.341, 3.147], [-2.518, 2.67, 3.147], [-8.812, 8.902, 3.147], [-7.553, 9.792, 3.147], [-1.259, 1.78, 3.147], [0.0, 2.67, 3.147], [-3.775, 4.45, 4.403], [0.002, 3.558, 4.405], [1.26, 4.448, 4.404], [-2.517, 3.558, 4.405], [0.002, -0.003, 4.405], [-1.257, 4.448, 4.403], [-3.775, 8.01, 4.404], [-6.292, 8.01, 4.403], [-5.032, 7.119, 4.406], [-5.034, 3.56, 4.404], [-8.812, 8.012, 4.404], [-7.554, 7.122, 4.403], [-1.258, 1.776, 5.661], [-1.258, 5.338, 5.662], [-2.515, 6.232, 5.659], [1.26, 1.779, 5.661], [0.001, 2.669, 5.66], [-5.034, 6.23, 5.662], [-2.516, 2.67, 5.663], [-6.296, 5.341, 5.66], [-3.774, 5.34, 5.661], [-6.292, 8.9, 5.661], [-7.553, 6.233, 5.659], [-7.552, 9.79, 5.661], [-8.812, 8.007, 6.919], [1.258, 4.442, 6.915], [-2.518, 3.561, 6.921], [-5.035, 3.563, 6.915], [-3.778, 8.006, 6.916], [-0.001, 3.558, 6.919], [-5.037, 7.123, 6.918], [0.001, 0.002, 6.916], [-3.776, 4.447, 6.917], [-6.295, 8.009, 6.919], [-1.258, 4.446, 6.92], [-7.552, 7.122, 6.919], [1.264, 1.8, 8.145], [-7.549, 9.773, 8.144], [-6.293, 5.356, 8.144], [-2.515, 2.645, 8.144], [-3.771, 5.362, 8.143], [-5.034, 6.206, 8.139], [-2.514, 6.214, 8.144], [0.003, 2.645, 8.143], [-1.256, 1.792, 8.144], [-7.548, 6.21, 8.148], [-1.259, 5.359, 8.147], [-6.29, 8.918, 8.15], [-8.805, 8.325, 9.06], [-7.556, 10.365, 9.062], [-1.257, 1.195, 9.058], [-6.294, 4.762, 9.061], [-3.776, 4.77, 9.06], [-7.547, 6.808, 9.063], [-2.515, 6.805, 9.062], [-2.512, 3.235, 9.064], [-5.031, 6.801, 9.053], [0.008, 3.241, 9.058], [-6.292, 8.323, 9.067], [-1.259, 4.769, 9.067], [-4.083, 3.569, 12.22], [0.325, 4.459, 12.219], [-7.858, 8.904, 12.219], [-5.972, 6.238, 12.221], [-1.706, 3.222, 12.753], [0.184, 0.547, 12.753], [-3.594, 5.892, 12.755], [-5.482, 8.56, 12.756], [-0.237, 2.218, 14.391], [-2.126, 4.889, 14.394], [-8.42, 6.668, 14.394], [-4.014, 7.559, 14.396], [-4.112, 3.635, 14.765], [0.293, 4.525, 14.763], [-7.889, 8.974, 14.764], [-6.002, 6.306, 14.764], [1.73, 3.502, 16.505], [-2.676, 2.611, 16.509], [-4.564, 5.282, 16.507], [-6.453, 7.951, 16.51], [-0.267, 2.242, 16.872], [-2.152, 4.911, 16.875], [-4.043, 7.583, 16.874], [-8.446, 6.691, 16.876], [-8.894, 8.339, 18.624], [-0.709, 3.887, 18.632], [-2.599, 6.559, 18.624], [-7.003, 5.667, 18.633], [1.697, 3.518, 18.98], [-2.703, 2.628, 18.99], [-4.597, 5.298, 18.981], [-6.48, 7.969, 18.99], [-6.926, 9.624, 20.735], [-1.258, 1.594, 20.745], [-3.149, 4.282, 20.736], [-5.034, 6.936, 20.747], [-8.932, 8.366, 21.087], [-0.724, 3.89, 21.116], [-2.637, 6.586, 21.088], [-7.018, 5.671, 21.117]]}, "structure_relaxed_in_r2scan": {"lattice_angstrom": [[2.518, 3.561, 0.0], [-10.071, 7.121, 0.0], [2.182, -3.07, 36.934]], "species": ["P", "P", "P", "P", "Mo", "Mo", "Mo", "Mo", "P", "P", "P", "P", "Mo", "Mo", "H", "H", "H", "H", "H", "H", "H", "H", "H", "H", "H", "H", "C", "C", "C", "C", "C", "C", "C", "C", "C", "C", "C", "C", "C", "C", "C", "C", "C", "C", "C", "C", "C", "C", "C", "C", "C", "C", "C", "C", "C", "C", "C", "C", "C", "C", "C", "C", "C", "C", "C", "C", "C", "C", "C", "C", "C", "C", "C", "C", "C", "C", "C", "C", "C", "C", "C", "C", "C", "C", "C", "C", "C", "C", "C", "C", "C", "C", "C", "C", "C", "C", "C", "C", "C", "C", "C", "C", "C", "C", "C", "C", "C", "C", "C", "C", "C", "C", "C", "C", "C", "C", "C", "C", "C", "C", "C", "C", "C", "C", "C", "C", "C", "C", "C", "C", "C", "C", "C", "C", "C", "C", "C", "C", "C", "C", "C", "C", "C", "C", "C", "C", "C", "C", "C", "C", "C", "C", "C", "C", "C", "C", "C", "C", "C", "C", "C", "C", "C", "C", "C", "C", "C", "C", "C", "C", "C", "C", "C", "C", "C", "C", "C", "C", "C", "C", "C", "C", "C", "C", "C", "C", "C", "C", "C", "C", "C", "C", "C", "C", "H", "H", "H", "H", "H", "H", "H", "H", "H", "H", "H", "H", "P", "P", "P", "P", "Mo", "Mo", "Mo", "Mo", "P", "P", "P", "P", "Mo", "Mo", "Mo", "Mo", "P", "P", "P", "P", "Mo", "Mo", "Mo", "Mo", "P", "P", "P", "P", "Mo", "Mo", "Mo", "Mo", "P", "P", "P", "P", "Mo", "Mo", "Mo", "Mo"], "cartesian_positions_angstrom": [[0.35, 3.262, -14.13], [-5.945, 5.043, -14.128], [-1.545, 5.898, -14.081], [-7.84, 7.678, -14.082], [-1.668, 1.998, -13.814], [-5.444, 7.338, -13.812], [-3.528, 4.691, -13.764], [-7.304, 10.03, -13.766], [-2.029, 3.794, -12.069], [-5.804, 9.138, -12.07], [-0.276, 0.967, -12.035], [-4.052, 6.31, -12.031], [-6.124, 5.088, -11.798], [0.17, 3.304, -11.803], [0.001, 2.99, -9.088], [-6.299, 5.017, -9.091], [-3.776, 5.02, -9.076], [-5.039, 6.55, -9.075], [-1.265, 5.025, -9.073], [-2.517, 2.989, -9.074], [-7.548, 10.113, -9.076], [-1.256, 1.468, -9.069], [-6.295, 8.583, -9.077], [-8.808, 8.584, -9.079], [-2.519, 6.542, -9.074], [-7.56, 6.55, -9.076], [-3.778, 4.43, -8.156], [-5.041, 7.14, -8.157], [-0.0, 3.584, -8.156], [-2.519, 3.579, -8.156], [-1.261, 4.433, -8.156], [-3.78, 7.987, -8.157], [-6.298, 7.996, -8.157], [1.26, 4.434, -8.153], [-8.81, 7.995, -8.159], [-5.037, 3.575, -8.158], [0.003, 0.02, -8.155], [-7.554, 7.139, -8.156], [-5.036, 6.226, -6.928], [-7.556, 6.227, -6.926], [-0.001, 2.664, -6.93], [-2.519, 2.665, -6.926], [-6.296, 5.345, -6.929], [-1.26, 1.782, -6.922], [-1.259, 5.342, -6.923], [-3.777, 5.344, -6.927], [-2.517, 6.227, -6.924], [-7.556, 9.787, -6.926], [1.258, 1.782, -6.927], [-6.296, 8.905, -6.925], [-3.779, 8.011, -5.664], [0.001, -0.0, -5.665], [-1.259, 0.888, -5.663], [-7.553, 7.123, -5.667], [-5.038, 3.561, -5.666], [-1.26, 4.449, -5.662], [-2.519, 3.561, -5.666], [-5.038, 7.122, -5.668], [-3.778, 4.451, -5.664], [-0.001, 3.56, -5.668], [-8.813, 8.012, -5.665], [-6.296, 8.014, -5.663], [-2.518, 6.232, -4.406], [-6.298, 5.344, -4.407], [-3.777, 5.343, -4.407], [-7.555, 9.793, -4.407], [1.26, 1.781, -4.406], [-1.259, 5.343, -4.406], [-5.038, 6.232, -4.408], [0.001, 2.671, -4.408], [-7.557, 6.232, -4.408], [-1.258, 1.782, -4.407], [-6.297, 8.903, -4.405], [-2.518, 2.671, -4.408], [-7.553, 7.121, -3.147], [-6.294, 8.011, -3.147], [-2.518, 7.121, -3.147], [-3.777, 4.451, -3.147], [-5.036, 7.121, -3.147], [-3.777, 8.011, -3.147], [-2.518, 3.561, -3.147], [-1.259, 4.451, -3.147], [-7.553, 10.682, -3.147], [-8.812, 8.011, -3.147], [0.0, 3.561, -3.147], [-1.259, 0.89, -3.147], [-6.294, 8.902, -1.888], [-7.553, 6.231, -1.888], [-3.777, 5.341, -1.888], [-2.518, 6.231, -1.888], [-6.294, 5.341, -1.888], [-5.036, 6.231, -1.888], [-1.259, 5.341, -1.888], [-2.518, 2.67, -1.888], [-8.812, 8.902, -1.888], [-7.553, 9.792, -1.888], [-1.259, 1.78, -1.888], [0.0, 2.67, -1.888], [-7.553, 7.121, -0.629], [-6.294, 8.011, -0.629], [-2.518, 7.121, -0.629], [-3.777, 4.451, -0.629], [-5.036, 7.121, -0.629], [-3.777, 8.011, -0.629], [-2.518, 3.561, -0.629], [-1.259, 4.451, -0.629], [-7.553, 10.682, -0.629], [-8.812, 8.011, -0.629], [0.0, 3.561, -0.629], [1.259, 4.451, -0.629], [-6.294, 8.902, 0.629], [-7.553, 6.231, 0.629], [-3.777, 5.341, 0.629], [-2.518, 6.231, 0.629], [-6.294, 5.341, 0.629], [-5.036, 6.231, 0.629], [-1.259, 5.341, 0.629], [-2.518, 2.67, 0.629], [-8.812, 8.902, 0.629], [-7.553, 9.792, 0.629], [-1.259, 1.78, 0.629], [0.0, 2.67, 0.629], [-7.553, 7.121, 1.888], [-6.294, 8.011, 1.888], [-2.518, 7.121, 1.888], [-3.777, 4.451, 1.888], [-5.036, 7.121, 1.888], [-3.777, 8.011, 1.888], [-2.518, 3.561, 1.888], [-1.259, 4.451, 1.888], [-7.553, 10.682, 1.888], [-8.812, 8.011, 1.888], [0.0, 3.561, 1.888], [1.259, 4.451, 1.888], [-6.294, 8.902, 3.147], [-7.553, 6.231, 3.147], [-3.777, 5.341, 3.147], [-2.518, 6.231, 3.147], [-6.294, 5.341, 3.147], [-5.036, 6.231, 3.147], [-1.259, 5.341, 3.147], [-2.518, 2.67, 3.147], [-8.812, 8.902, 3.147], [-7.553, 9.792, 3.147], [-1.259, 1.78, 3.147], [0.0, 2.67, 3.147], [-3.776, 4.449, 4.408], [0.001, 3.561, 4.407], [1.26, 4.45, 4.407], [-2.516, 3.559, 4.409], [0.001, 0.001, 4.407], [-1.258, 4.449, 4.406], [-3.778, 8.01, 4.407], [-6.296, 8.01, 4.408], [-5.038, 7.122, 4.407], [-5.036, 3.562, 4.407], [-8.813, 8.011, 4.406], [-7.554, 7.123, 4.405], [-1.259, 1.779, 5.666], [-1.259, 5.339, 5.666], [-2.517, 6.23, 5.666], [1.259, 1.78, 5.666], [-0.0, 2.669, 5.666], [-5.036, 6.231, 5.666], [-2.518, 2.668, 5.669], [-6.295, 5.342, 5.666], [-3.777, 5.34, 5.667], [-6.295, 8.902, 5.664], [-7.554, 6.232, 5.664], [-7.553, 9.79, 5.664], [-8.811, 8.008, 6.927], [1.258, 4.448, 6.929], [-2.516, 3.564, 6.929], [-5.036, 3.563, 6.93], [-3.776, 8.01, 6.928], [0.002, 3.561, 6.928], [-5.035, 7.125, 6.928], [0.0, 0.002, 6.926], [-3.776, 4.447, 6.929], [-6.296, 8.009, 6.927], [-1.255, 4.448, 6.93], [-7.554, 7.124, 6.925], [1.26, 1.8, 8.157], [-7.552, 9.773, 8.158], [-6.295, 5.362, 8.159], [-2.514, 2.65, 8.159], [-3.777, 5.362, 8.158], [-5.036, 6.214, 8.158], [-2.516, 6.213, 8.162], [0.001, 2.653, 8.163], [-1.256, 1.798, 8.16], [-7.555, 6.215, 8.158], [-1.258, 5.36, 8.162], [-6.294, 8.922, 8.157], [-8.812, 8.329, 9.074], [-7.553, 10.366, 9.075], [-1.256, 1.206, 9.077], [-6.295, 4.769, 9.075], [-3.775, 4.769, 9.075], [-7.553, 6.806, 9.076], [-2.516, 6.805, 9.078], [-2.515, 3.242, 9.077], [-5.035, 6.805, 9.076], [-0.0, 3.246, 9.08], [-6.295, 8.329, 9.074], [-1.258, 4.769, 9.079], [-4.049, 3.573, 12.158], [0.357, 4.462, 12.162], [-7.826, 8.914, 12.158], [-5.937, 6.242, 12.162], [-1.694, 3.21, 12.723], [0.195, 0.539, 12.722], [-3.581, 5.879, 12.721], [-5.471, 8.551, 12.723], [-0.199, 2.222, 14.332], [-2.088, 4.893, 14.332], [-8.382, 6.674, 14.332], [-3.976, 7.563, 14.331], [-4.085, 3.637, 14.7], [0.32, 4.53, 14.704], [-7.862, 8.978, 14.7], [-5.975, 6.31, 14.704], [1.742, 3.496, 16.454], [-2.664, 2.609, 16.459], [-4.552, 5.276, 16.454], [-6.441, 7.95, 16.459], [-0.266, 2.24, 16.826], [-2.148, 4.912, 16.822], [-4.043, 7.581, 16.826], [-8.443, 6.692, 16.822], [-8.906, 8.332, 18.566], [-0.725, 3.882, 18.583], [-2.612, 6.551, 18.566], [-7.02, 5.662, 18.582], [1.671, 3.52, 18.926], [-2.726, 2.624, 18.941], [-4.623, 5.299, 18.926], [-6.503, 7.965, 18.941], [-6.969, 9.617, 20.674], [-1.295, 1.585, 20.683], [-3.193, 4.276, 20.675], [-5.071, 6.926, 20.682], [-8.974, 8.358, 21.033], [-0.773, 3.886, 21.066], [-2.679, 6.577, 21.034], [-7.067, 5.666, 21.065]]}}], "notes_on_the_results": {"notes": ["at hole barriers under 0.59 eV the Fermi level is inside r²SCAN's own valence band, whose holes may hold the barrier up", "the search could add or remove atoms at the chemical potentials given, as if from a reservoir, and the interface energy includes what that gained; had the two crystals been their only source, with pure elements left over, the same cells would give 1.25 J/m², or less if those elements reacted in turn"]}, "run_times": ["structure search with the learned potential PET-MAD, 5 runs (213 to 272 atoms): 1,116 to 1,865 s each on 16 vCPUs (AMD EPYC, Intel Xeon).", "r²SCAN relaxation in our DFT code, 4 runs (213 to 272 atoms): 401 to 642 s each on 16 vCPUs (Intel Xeon).", "r²SCAN single point in our DFT code, 4 runs (213 to 272 atoms): 621 to 1,266 s each on 16 vCPUs (Intel Xeon)."]}